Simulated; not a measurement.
{"formula": "Ag2Ga2TeSe3", "space_group": "C2", "property": "phonon spectrum", "method": {"name": "harmonic phonons by finite displacements in r²SCAN+rVV10", "program": "The DFT code for the forces and phonopy 4.13 for the dynamical matrices, with our own scripts for the force constants, their interpolation and the sums", "known_error": "In our tests of r²SCAN on insulators without moments, the highest optical frequency at Γ, without any longitudinal shift, was typically 1.3% from the measured one (91 crystals) and the entropy at 298 K 1.2% (62), with nine in ten within about 6 and 4%, but one soft polar mode was 30% too low. Those tests had phonopy's usual interpolation, and not this one, which hasn't been tested against measurement. It's least sure for the softest sound waves, which it can make too stiff or too soft, and so for the displacements, above all in layers, chains or molecules."}, "notes": ["The force constants are from frozen waves at 6 distinct wavevectors, on a superlattice that is at least 12 Å across.", "The LO–TO splitting is from Born charges and ε∞ found by perturbation theory with r²SCAN.", "The optical frequencies at Γ are without the shift of the longitudinal modes.", "The sums over the modes are given whether or not the crystal survives to each temperature, and leave out anharmonicity and thermal expansion.", "An instability between the calculated wavevectors could be missed, as could a weak one to a uniform strain.", "The Debye temperature is that of a Debye spectrum with the same mean frequency, and can lie far from the usual one, which rests on the sound waves.", "Wavevectors q are in the reciprocal axes of the conventional cell.", "The values leave out spin–orbit coupling.", "The remaining notes are on the crystal's structure and ground state.", "r²SCAN+rVV10 puts Cu's and Ag's filled d levels too high, so such a compound's gap is typically 0.6 to 1.1 eV too narrow, and can close."], "structure": {"cell": {"a": 12.629, "b": 6.01, "c": 6.144, "beta": 117.71}, "sites": [["Ag", "4c", 0.1343, 0, 0.8754], ["Ga", "4c", 0.1276, 0.4748, 0.3867], ["Te", "2a", 0, 0.7146, 0], ["Se", "2b", 0, 0.2561, 0.5], ["Se", "4c", 0.251, 0.2306, 0.286]], "relaxed_in": "r²SCAN+rVV10", "starting_structure": "a calculated one from the Materials Project"}, "values": {"has_imaginary_modes": false, "highest_frequency_cm-1": 261, "optical_frequencies_at_gamma_cm-1": [19, 24, 54, 55, 75, 78, 121, 130, 136, 147, 149, 156, 160, 166, 185, 221, 223, 236, 236, 239, 240], "highest_longitudinal_frequency_at_gamma_cm-1": 261, "frequencies_at_zone_boundary_cm-1": {"q = (1, 0, 0)": [21, 25, 42, 44, 44, 48, 59, 63, 101, 103, 125, 134, 136, 150, 152, 162, 175, 180, 217, 235, 239, 246, 247, 252], "q = (1, 0, 1/2)": [23, 33, 39, 46, 54, 61, 64, 73, 102, 105, 122, 124, 134, 139, 162, 163, 175, 180, 220, 222, 238, 240, 250, 251], "q = (1/2, 1/2, 0)": [28, 32, 38, 43, 54, 60, 70, 73, 97, 104, 119, 128, 129, 151, 160, 163, 168, 185, 217, 226, 239, 241, 247, 250], "q = (0, 0, 1/2)": [28, 31, 38, 43, 54, 60, 68, 73, 96, 103, 121, 125, 133, 148, 160, 162, 177, 180, 220, 230, 237, 240, 242, 251], "q = (1/2, 1/2, 1/2)": [29, 30, 35, 37, 42, 44, 67, 70, 107, 108, 129, 134, 135, 149, 151, 159, 178, 182, 218, 231, 237, 240, 244, 246]}, "dispersion_cm-1": {"(ζ, 0, 0)": {"ζ = 0": [0, 0, 0, 19, 24, 54, 55, 75, 78, 121, 130, 138, 147, 152, 156, 163, 166, 185, 221, 226, 236, 237, 239, 257], "ζ = 1/4*": [11, 12, 21, 25, 26, 54, 54, 74, 76, 121, 131, 137, 144, 151, 155, 162, 167, 185, 220, 229, 236, 238, 240, 256], "ζ = 1/2*": [18, 20, 30, 31, 41, 52, 60, 69, 72, 123, 132, 136, 137, 150, 154, 162, 170, 184, 218, 233, 235, 241, 244, 254], "ζ = 3/4*": [20, 24, 39, 40, 42, 49, 62, 66, 81, 119, 125, 134, 136, 150, 152, 162, 173, 182, 217, 235, 237, 244, 247, 253], "ζ = 1": [21, 25, 42, 44, 44, 48, 59, 63, 101, 103, 125, 134, 136, 150, 152, 162, 175, 180, 217, 235, 239, 246, 247, 252]}, "(0, ζ, 0)": {"ζ = 0": [0, 0, 0, 19, 24, 54, 55, 75, 78, 123, 130, 136, 147, 149, 158, 160, 166, 185, 222, 223, 236, 239, 240, 258], "ζ = 1/4*": [21, 24, 27, 31, 45, 57, 60, 75, 75, 121, 121, 132, 141, 153, 160, 162, 167, 184, 220, 223, 238, 240, 241, 256], "ζ = 1/2*": [31, 34, 35, 42, 57, 61, 62, 75, 92, 110, 117, 128, 129, 152, 160, 164, 168, 185, 216, 227, 239, 243, 244, 251], "ζ = 3/4*": [28, 32, 41, 42, 49, 54, 61, 69, 104, 107, 120, 128, 132, 149, 155, 163, 172, 183, 216, 236, 238, 244, 246, 249], "ζ = 1": [21, 25, 42, 44, 44, 48, 59, 63, 101, 103, 125, 134, 136, 150, 152, 162, 175, 180, 217, 235, 239, 246, 247, 252]}, "(0, 0, ζ)": {"ζ = 0": [0, 0, 0, 19, 24, 54, 55, 75, 78, 121, 131, 136, 147, 150, 156, 163, 166, 185, 221, 230, 236, 239, 240, 250], "ζ = 1/8*": [12, 15, 21, 26, 30, 54, 55, 74, 77, 120, 131, 135, 146, 147, 158, 163, 167, 185, 221, 231, 236, 238, 241, 250], "ζ = 1/4*": [22, 24, 28, 36, 50, 55, 59, 71, 76, 117, 127, 132, 140, 147, 160, 163, 170, 183, 221, 231, 237, 238, 242, 250], "ζ = 3/8*": [26, 30, 34, 43, 53, 58, 69, 74, 81, 112, 123, 127, 134, 147, 160, 163, 174, 181, 220, 230, 237, 239, 242, 251], "ζ = 1/2": [28, 31, 38, 43, 54, 60, 68, 73, 96, 103, 121, 125, 133, 148, 160, 162, 177, 180, 220, 230, 237, 240, 242, 251]}}, "density_of_states": {"bin_width_cm-1": 20, "percent_of_modes": [0, 14, 11, 9, 2, 6, 12, 8, 9, 4, 4, 10, 12, 0]}, "mean_frequency_cm-1": 133, "mean_frequency_by_element_cm-1": {"Ag": 76, "Ga": 171, "Te": 117, "Se": 153}, "debye_temperature_of_the_mean_frequency_K": 256, "widest_gap_cm-1": 30, "branch_groups": [{"branches": 18, "range_cm-1": [0, 186], "kinetic_energy_percent": {"Se": 37, "Ag": 33, "Ga": 15, "Te": 15}}, {"branches": 6, "range_cm-1": [216, 261], "kinetic_energy_percent": {"Ga": 55, "Se": 40}}], "zero_point_energy_meV_per_atom": 24.8, "vibrational_free_energy_meV_per_atom": {"50 K": 23, "100 K": 16, "200 K": -11, "298 K": -49, "600 K": -210, "1000 K": -482}, "vibrational_entropy_J_per_K_mol_atoms": {"50 K": 8.3, "100 K": 18.3, "200 K": 32.6, "298 K": 41.9, "600 K": 58.9, "1000 K": 71.6}, "isochoric_heat_capacity_J_per_K_mol_atoms": {"50 K": 10.7, "100 K": 18.0, "200 K": 22.7, "298 K": 23.9, "600 K": 24.7, "1000 K": 24.8}, "isochoric_specific_heat_at_298_K_J_per_g_K": 0.265, "mean_on_site_force_constant_N_per_m": {"Ag": 51, "Ga": 145, "Te": 130, "Se": 130}, "rms_displacement_along_one_axis_at_298_K_Å": {"Ag": 0.185, "Ga": 0.118, "Te": 0.129, "Se": 0.127}, "rms_displacement_along_one_axis_at_0_K_Å": {"Ag": 0.055, "Ga": 0.046, "Te": 0.042, "Se": 0.046}, "rms_displacement_by_axis_at_298_K_Å": {"Ag": {"a": 0.183, "b": 0.195, "c": 0.176}, "Ga": {"a": 0.116, "b": 0.12, "c": 0.12}, "Te": {"a": 0.156, "b": 0.119, "c": 0.127}, "Se": {"a": 0.126, "b": 0.123, "c": 0.122}}}, "ground_state": {"method": "r²SCAN+rVV10", "program": "dft", "energy_above_hull_meV_per_atom": 12, "magnetic_order": "none"}, "notes_on_the_results": {"notes": ["For the interpolation, each force constant, apart from the dipoles' part, which is summed by Ewald's method, is shared among its pair's periodic images, with weights that fall as the seventh power of their distance, and the shares are then adjusted to meet Born and Huang's conditions of rotational invariance and zero stress. That leaves the modes at the superlattice's own wavevectors as they were calculated.", "The zone's boundary is listed only where a wave doubles the cell. The softest mode there has 66% of its kinetic energy on Ag, 22% on Se and 12% on Te. Ag moves furthest.", "The dispersion's lines are in the reciprocal axes of the conventional cell, and run from Γ up to the wave that doubles the primitive cell. A point with * is interpolated, which is least sure for the lowest branches, and can make a real mode imaginary, or an imaginary one real. At ζ = 0 the longitudinal modes have their shift for that direction."]}, "run_times": {"this_property": ["r²SCAN+rVV10 single point, 114 runs: from 16 s (8 atoms, 256 k-points) to 66 s (16 atoms, 128 k-points) on 16 vCPUs, summing to 71 min.", "r²SCAN DFPT permittivity and Born charges with their ground state (8 atoms, 120 k-points, 7×7×7 k-mesh for the density and further k-points of its own for the field's response): 8.1 min on 4 vCPUs (AMD EPYC).", "phonopy, phonon spectrum and thermal properties from given force constants (8 atoms): 4 s on 4 vCPUs (AMD EPYC).", "phonopy, phonon spectrum and thermal properties from given force constants (8 atoms): 12 s on 1 vCPU (Intel Xeon).", "phonopy, phonon density of states from given force constants (8 atoms): 5 s on 1 vCPU (Intel Xeon).", "phonopy, phonon dispersion from given force constants (8 atoms): 1 s on 1 vCPU (Intel Xeon).", "Together these used 19 vCPU-hours."]}}